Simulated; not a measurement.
{"formula": "DyAlO3", "space_group": "Pnma", "property": "surface energy and band edges", "of": {"face": "(0 0 1)", "termination": "2 O, with O at 0.63 Å beneath it as cut"}, "method": {"name": "r²SCAN on a slab, with HSE06 for the band edges that are marked so", "program": "our DFT code", "known_error": "In our tests on ten faces, ionisation energies were on average 0.4 eV off in HSE06 and 0.8 in r²SCAN, and up to 1.1 and 1.7 too low (MgO), and seven faces' affinities 0.3 and 0.4 eV off on average, and up to 0.9 and 1.2; the surface energy is untested."}, "notes": ["The band edges are the crystal's own, and leave out the face's states in the gap.", "The cut breaks 15.3 Dy–O (2.25 to 2.45 Å) and 10.2 Al–O (1.90 Å) bonds per nm², for the two new faces together.", "The band edges leave out the 4f levels of Dy, which may really lie in the gap and set the ionisation energy or the affinity.", "The slab is bare and stoichiometric. A learned potential (PET-OMat) chose its cut and starting positions, from which r²SCAN relaxed it, with its middle held. A reconstruction may have been missed.", "The remaining notes are on the crystal's structure and ground state.", "Dy is calculated as trivalent, with its 4f electrons held in the core, so their moment and levels are left out. Its PAW file is pslibrary's, regenerated with an added f projector that was set by agreement with VASP.", "The gap in r²SCAN is usually too narrow, but the 4f levels that are left out, above all Pr's and Tb's, can really lie inside a wide gap, and make the real one narrower still."], "caution": "Some of these results are doubtful; see the notes after them.", "values": {"surface_energy_J_per_m2": 1.88, "ionisation_energy_eV": 6.9, "electron_affinity_eV": 0.51, "ionisation_energy_hse06_eV": 7.6, "electron_affinity_hse06_eV": 0.14, "gap_at_face_eV": 4.1, "filled_surface_states_above_valence_top_eV": 0.5, "empty_surface_states_below_conduction_bottom_eV": 1.8, "tensile_surface_stress_averaged_over_directions_N_per_m": 2.7, "outer_atoms_move_out_from_slab_middle_A": {"O": -0.18}}, "structure": {"cell": {"a": 5.319, "b": 7.371, "c": 5.171}, "sites": [["Dy", "4c", 0.0531, 0.25, 0.4874], ["Al", "4a", 0, 0, 0], ["O", "4c", 0.4786, 0.25, 0.5844], ["O", "8d", 0.207, 0.5446, 0.7069]], "relaxed_in": "r²SCAN", "starting_structure": "a calculated one from the Materials Project", "slab": {"atoms": 60, "thickness_A": 15.5, "surface_cell": {"a": 5.32, "b": 7.37, "gamma": 90.0}}}, "ground_state": {"method": "r²SCAN", "program": "our DFT code", "energy_above_hull_meV_per_atom": 0, "magnetic_order_without_4f_moments": "none"}, "notes_on_the_results": {"notes": ["The gap is wider than any in our tests, so the band edges may be off by more than in those.", "The remaining notes are on the crystal's structure and ground state.", "Learned potentials relaxed some other structures of this formula and put them higher, and DFT didn't calculate them, so one may still be lower."]}, "run_times": {"this_property": ["The learned potential PET-OMat, first guess at the structure, which DFT may not use (20 atoms): 10 s on 4 vCPUs (AMD EPYC).", "The learned potential PET-OMat, screening and relaxations of candidate slabs, 5 runs (at most 128 atoms): from 70 s (1 face) to 5.1 min (12 faces) on 16 vCPUs, summing to 14 min.", "Our DFT code, r²SCAN relaxation in a fixed cell, 6 runs (cell with vacuum): from 20 s (40 atoms, 12 k-points, 5 steps) to 43 s (100 atoms, 8 k-points, 5 steps) on 16 vCPUs (AMD EPYC), summing to 2.7 min.", "Our DFT code, r²SCAN single point, 8 runs: from 10 s (20 atoms, 60 k-points) to 43 s (40 atoms, 12 k-points, cell with vacuum) on 4 vCPUs (AMD EPYC), summing to 3.0 min.", "Our DFT code, r²SCAN single point, 8 runs: from 15 s (60 atoms, 6 k-points, cell with vacuum) to 3.0 min (60 atoms, 121 k-points, cell with vacuum) on 16 vCPUs (AMD EPYC), summing to 5.5 min.", "Our DFT code, r²SCAN single point with band energies, 3 runs (12 k-points, cell with vacuum): from 39 s (60 atoms, bands at 22 k-points) to 89 s (100 atoms, bands at 18 k-points) on 16 vCPUs (AMD EPYC), summing to 3.0 min.", "Our DFT code, r²SCAN single point with band energies, 2 runs (20 atoms, bands at 1 k-point): 8 s (24 k-points) and 8 s (32 k-points) on 4 vCPUs (AMD EPYC).", "Our DFT code, HSE06 single point with band energies (20 atoms, 24 k-points, bands at 4 k-points): 61 s on 16 vCPUs (AMD EPYC).", "Our DFT code, HSE06 single point, 3 runs (6 k-points, cell with vacuum): from 3.4 min (40 atoms) to 25 min (60 atoms) on 16 vCPUs (AMD EPYC), summing to 33 min.", "Together these used 16 vCPU-hours.", "These runs were for 4 cuts of its faces together."]}}